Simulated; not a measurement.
{"formula": "Cs2MoO2S2", "space_group": "C2/c", "property": "effective masses", "method": {"name": "r²SCAN+rVV10 without spin–orbit coupling or phonons, as the bare bands' conductivity masses, averaged over each edge's carriers at 300 K", "program": "The DFT code and BoltzTraP2 26.3.1", "known_error": "In our tests against HSE06 with spin–orbit coupling, r²SCAN's mean masses were 8% off for the electrons of 12 semiconductors and 13% off for the holes of nine, which were mostly too light."}, "notes": ["A carrier's mass is the harmonic mean over directions.", "The distance to the next band is the least at one k-point, among the states within 0.1 eV of the edge.", "Values are capped at 50 mₑ. A heavier mass is only rough, and the interpolation's noise can make it far too light.", "Coordinates of k are in the reciprocal axes of the conventional cell.", "The remaining notes are on the crystal's structure and ground state.", "The gap in r²SCAN+rVV10 is typically 20 to 30% too narrow, by our tests."], "values": {"electron_mass_mₑ": 1.7, "electron_masses_by_direction_mₑ": {"along c": 0.98, "along b": 1.4, "normal to the bc plane": "over 50"}, "electron_density_of_states_mass_mₑ": 4.4, "effective_density_of_conduction_states_at_300_K_per_cm3": 2.3e+20, "conduction_bottom_at": "zone-boundary point k = (0.5, 0.5, 0)", "distance_to_the_next_conduction_band_eV": 0.3, "hole_mass_mₑ": 2.2, "hole_masses_by_direction_mₑ": {"along c": 1.4, "along b": 1.5, "normal to the bc plane": "over 50"}, "hole_density_of_states_mass_mₑ": 4.5, "effective_density_of_valence_states_at_300_K_per_cm3": 2.4e+20, "valence_top_at": "Γ", "distance_to_the_next_valence_band_eV": 0.27}, "structure": {"cell": {"a": 11.605, "b": 7.685, "c": 9.777, "beta": 117.91}, "sites": [["Cs", "8f", 0.1976, 0.0598, 0.3364], ["Mo", "4e", 0, 0.5808, 0.25], ["O", "8f", 0.1403, 0.4529, 0.3177], ["S", "8f", 0.0132, 0.2506, 0.9416]], "relaxed_in": "r²SCAN+rVV10", "starting_structure": "a calculated one from the Materials Project"}, "ground_state": {"method": "r²SCAN+rVV10", "program": "dft", "energy_above_hull_meV_per_atom": 0, "magnetic_order": "none"}, "notes_on_the_results": {"notes": ["Electrons, whose edge lies at the zone-boundary point k = (0.5, 0.5, 0): 0.98 mₑ along c, 1.43 along b and 77 normal to the bc plane, with a harmonic mean of 1.74. Their density-of-states mass, with all bands and valleys, is 4.39 mₑ. At the edge's own wavevector, the next band lies 0.45 eV higher. Among the states within 0.1 eV of the edge, that vertical distance falls to about 0.30 eV.", "Holes, whose edge lies at Γ: 1.41 mₑ along c, 1.49 along b and 400 normal to the bc plane, with a harmonic mean of 2.17. Their density-of-states mass, with all bands and valleys, is 4.54 mₑ. At the edge's own wavevector, the next band lies 0.54 eV lower. Among the states within 0.1 eV of the edge, that vertical distance falls to about 0.27 eV."]}, "run_times": {"this_property": ["r²SCAN+rVV10 single point with band energies, 5 runs (14 atoms, 30 k-points): from 8 s (bands at 44 k-points) to 34 s (bands at 263 k-points) on 16 vCPUs (AMD EPYC), summing to 1.9 min.", "r²SCAN+rVV10 single point with band energies (14 atoms, 30 k-points, bands at 5 k-points): 11 s on 4 vCPUs (AMD EPYC).", "BoltzTraP2, band interpolation and Boltzmann transport (14 atoms, 5 bands, 559 irreducible k-points): 17 s on 4 vCPUs (Intel Xeon).", "Together these used 31 vCPU-minutes."]}}